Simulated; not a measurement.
{"formula": "MgIn2S4", "space_group": "Fd-3m", "property": "thermal expansion", "method": {"name": "the quasi-harmonic approximation to first order (Grüneisen's relation), by finite displacements in r²SCAN", "program": "The DFT code for the forces and stresses, with our own scripts for the phonons and their sums", "known_error": "In our test of r²SCAN on 31 insulators without moments, mostly simple and all bonded in three dimensions, the mean coefficient near 300 K was typically 9% from the measured one, and nine in ten were within 20%."}, "notes": ["The phonons are frozen waves at one special wavevector, in a supercell of 28 atoms, with the crystal pulled and pushed by up to 0.8%.", "The modes and the stiffness are kept as at 0 K, so above 300 K a real crystal's coefficient usually rises further than these do.", "The full quasi-harmonic approximation, which lets the crystal soften as it swells and here, as a simplification, takes each frequency as a straight line in the strain, tends to overshoot in insulators.", "In our test, a finer set of wavevectors typically moved the Grüneisen parameter of a group of modes by under 0.1, but by up to 0.4, and its mean frequency by up to 6%.", "The listed modes are at the volume of 0 K, and their Grüneisen parameters are for pressure from all sides. A single mode's is less sure than a group's, above all at a low frequency.", "Left out are defects, melting and other changes of phase, and any anharmonicity beyond the modes' shift with strain.", "A mean coefficient is over the directions, and at one temperature unless a range is named. The bulk moduli are Reuss's bound. Those at 0 and 300 K are the static lattice's at those temperatures' volumes, so they have only the softening that comes from swelling. The modes are grouped by frequency, and their Grüneisen parameters are weighted by heat capacity. Those, the thermal pressures and any compliances are at the volume of 0 K with zero-point motion, and the mean coefficient is the thermal pressure over three times the modulus there.", "The remaining notes are on the crystal's structure and ground state.", "The gap in r²SCAN is typically 20 to 30% too narrow, by our tests."], "caution": "The crystal's structure or ground state is in some doubt; see the notes after the results.", "structure": {"origin_choice": 2, "cell": {"a": 10.8}, "sites": [["Mg", "8a", 0.125, 0.125, 0.125], ["In", "16d", 0.5, 0.5, 0.5], ["S", "32e", 0.257, 0.257, 0.257]], "relaxed_in": "r²SCAN", "starting_structure": "a calculated one from the Materials Project"}, "values": {"mean_linear_expansion_at_300_K_1e-6_per_K": 8.6, "mean_linear_expansion_by_temperature_1e-6_per_K": {"100 K": 4.0, "200 K": 7.5, "300 K": 8.6, "400 K": 9.1, "500 K": 9.3, "700 K": 9.5, "1000 K": 9.7, "1300 K": 9.7}, "mean_linear_expansion_from_300_to_1000_K_1e-6_per_K": 9.4, "fully_quasi_harmonic_expansion_at_300_K_1e-6_per_K": 8.9, "mean_gruneisen_parameter_at_300_K": 1.1, "mean_frequency_by_third_of_the_modes_cm-1": {"lowest": 102, "middle": 214, "highest": 304}, "gruneisen_parameter_by_third_of_the_modes": {"lowest": 0.5, "middle": 1.3, "highest": 1.6}, "part_of_mean_expansion_by_third_of_the_modes_1e-6_per_K": {"lowest": 1.4, "middle": 3.5, "highest": 3.8}, "thermal_pressure_at_300_K_MPa_per_K": 1.8, "zero_point_swelling_percent_of_volume": 0.52, "volume_at_300_K_Å3_per_atom": 22.72, "density_at_300_K_g_per_cm3": 3.99, "static_bulk_modulus_GPa": 72, "bulk_modulus_at_0_K_GPa": 71, "bulk_modulus_at_300_K_GPa": 70, "heat_capacity_at_constant_pressure_at_300_K_J_per_K_mol_atoms": 22.9, "specific_heat_at_300_K_J_per_g_K": 0.42, "calculated_wavevectors": [{"at": "X", "modes_as_cm-1_and_gruneisen_parameter": [[55, -0.7], [55, -0.7], [76, 0.7], [76, 0.7], [77, -0.2], [77, -0.2], [98, 1.2], [98, 1.2], [103, 0.6], [103, 0.6], [137, 0.9], [137, 0.9], [171, 0.99], [171, 0.99], [177, 1.31], [177, 1.31], [201, 1.27], [201, 1.27], [211, 1.71], [211, 1.71], [211, 1.49], [211, 1.49], [224, 0.88], [224, 0.88], [231, 1.44], [231, 1.44], [245, 1.21], [245, 1.21], [256, 1.3], [256, 1.3], [269, 0.99], [269, 0.99], [273, 0.96], [273, 0.96], [315, 2.41], [315, 2.41], [315, 1.47], [315, 1.47], [320, 2.29], [320, 2.29], [379, 1.74], [379, 1.74]]}]}, "measured": ["Measured: density 4.132 g/cm³ (spinel, X-ray density).", "Measured: volume 21.80 Å³/atom (diffraction)."], "ground_state": {"method": "r²SCAN", "program": "dft", "energy_above_hull_meV_per_atom": 0, "magnetic_order": "none"}, "notes_on_the_results": {"notes": ["The wavevectors were chosen by the learned potentials PET-OMAD and PET-MAD, which give 7.7 and 8.6 × 10⁻⁶/K for the mean coefficient at 300 K, on structures that the potentials relaxed and DFT didn't. In our tests such a set typically missed a denser one's mean coefficient by 1%, and one time in ten by 4%.", "Modes with a negative Grüneisen parameter cancel 4% of what the rest adds to the mean coefficient.", "In DFT the crystal has no imaginary mode at the wavevectors that were calculated for these numbers, near the volume that zero-point motion gives it. It is stable throughout the zone in the learned potentials PET-OMAD, PET-MAD and PET-OMat, on structures that the potentials relaxed and DFT didn't.", "A separate calculation of its harmonic spectrum, by frozen waves, found no imaginary mode at its own wavevectors.", "The remaining notes are on the crystal's structure and ground state.", "Only estimates put some other structures of this formula higher, so one may still be lower. They rest partly on a stored DFT result in the DFT code's r²SCAN+rVV10, shifted by a fit to the scale of the DFT code's r²SCAN, and partly on a structure that a learned potential relaxed, and DFT didn't."]}, "run_times": {"this_property": ["The learned potential PET-OMAD, relaxation, and quasi-harmonic phonons in supercells (14-atom unit cell): 80 s on 4 vCPUs (AMD EPYC).", "The learned potential PET-MAD, relaxation, and quasi-harmonic phonons in supercells (14-atom unit cell): 1.8 min on 4 vCPUs (AMD EPYC).", "The learned potential PET-OMat, relaxation, and quasi-harmonic phonons in supercells (14-atom unit cell): 80 s on 4 vCPUs (AMD EPYC).", "r²SCAN single point (14 atoms, 4×4×4 k-mesh): 11 s on 4 vCPUs (AMD EPYC).", "r²SCAN single point, 7 runs (14 atoms, 4×4×4 k-mesh): 6 to 8 s each on 4 vCPUs (AMD EPYC), summing to 49 s.", "r²SCAN single point, 8 runs (28 atoms, 36 k-points): 14 to 19 s each on 16 vCPUs (AMD EPYC), summing to 2.3 min.", "Together these used 58 vCPU-minutes."]}}